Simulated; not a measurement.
{"formula": "NiB", "space_group": "Cmcm", "property": "formation and cohesive energy", "units": {"formation energy": "eV per atom", "cohesive energy": "eV per atom"}, "notes": ["The measured volume is a single paper's, mostly at room temperature, and other papers' can differ from it by 1 or 2%.", "These energies are for 0 K, without zero-point motion, and without spin–orbit coupling unless their method names it.", "The starting structure is a measured one from the Crystallography Open Database, with 4 atoms in the primitive cell.", "A method without structure_from relaxed the crystal itself. Its time sums all of its runs on this crystal, with any search of magnetic orders. A method with structure_from starts from that ground state, whose runs its time leaves out, and so does one with relaxed_again_from, which then relaxes the crystal by its own method. Runs on elements and free atoms, which many crystals share, are mostly left out too. Machines differ, so like runs' times can differ severalfold. K-points are counted before symmetry."], "notes_on_several_methods": [{"methods": ["B3LYP", "HSE06", "HSE06+D3", "HSEsol", "PBE0", "r²SCAN0", "r²SCANh"], "note": "Elemental Ni's magnetic order and energy are in doubt, since its d orbitals have several states. In our tests in HSE06, a ferromagnet of lower symmetry lay 0.05 eV per atom below the cubic one that was compared."}], "calculated": {"learned potentials": [{"method": "MACE-MPA-0 (a learned potential that was trained on PBE), at its own relaxed structure and not DFT's", "program": "UPET 0.3.1; MACE 0.3.16; ASE 3.30", "values": {"formation energy": -0.25}, "vCPU_hours": 0.23, "longest_run": "The learned potentials MACE-MPA-0, PET-MAD, PET-OMat and PET-OMATPES, relaxation in each (28 atoms): 34 s on 4 vCPUs (AMD EPYC)", "time_is_shared_with": ["PET-OMATPES", "PET-OMat"]}, {"method": "PET-OMat (a learned potential that was trained on PBE), at its own relaxed structure and not DFT's", "program": "UPET 0.3.1; MACE 0.3.16; ASE 3.30", "values": {"formation energy": -0.217}, "vCPU_hours": 0.23, "longest_run": "The learned potentials MACE-MPA-0, PET-MAD, PET-OMat and PET-OMATPES, relaxation in each (28 atoms): 34 s on 4 vCPUs (AMD EPYC)", "time_is_shared_with": ["PET-OMATPES", "MACE-MPA-0"]}, {"method": "PET-OMATPES (a learned potential that was trained on r²SCAN), at its own relaxed structure and not DFT's", "program": "UPET 0.3.1; MACE 0.3.16; ASE 3.30", "values": {"formation energy": -0.247}, "vCPU_hours": 0.23, "longest_run": "The learned potentials MACE-MPA-0, PET-MAD, PET-OMat and PET-OMATPES, relaxation in each (28 atoms): 34 s on 4 vCPUs (AMD EPYC)", "time_is_shared_with": ["PET-OMat", "MACE-MPA-0"]}], "the local density approximation": [{"method": "LDA", "program": "our DFT code", "notes": ["Its PAW files were made for PBE, and in tests two programs' LDA formation energies typically differed by 0.01 eV per atom, and by 0.02 in oxides."], "values": {"formation energy": -0.309}, "volume_above_measured_percent": -4.9, "vCPU_hours": 0.16, "longest_run": "Our DFT code, LDA relaxation (4 atoms, 1,200 k-points, 6 steps): 19 s on 4 vCPUs (AMD EPYC)"}], "GGAs": [{"method": "AM05", "program": "VASP 6.6.1", "values": {"formation energy": -0.32}, "volume_above_measured_percent": -2.7}, {"method": "BLYP", "program": "our DFT code", "values": {"formation energy": -0.111}, "volume_above_measured_percent": 5.4, "vCPU_hours": 0.11, "longest_run": "Our DFT code, BLYP relaxation (4 atoms, 1,200 k-points, 7 steps): 21 s on 4 vCPUs (AMD EPYC)"}, {"method": "PBE", "program": "VASP 6.6.1", "values": {"formation energy": -0.239}, "volume_above_measured_percent": 1.0}, {"method": "PBE", "program": "our DFT code", "values": {"formation energy": -0.243}, "volume_above_measured_percent": 0.9, "vCPU_hours": 0.12, "longest_run": "Our DFT code, PBE relaxation (4 atoms, 1,200 k-points, 8 steps): 21 s on 4 vCPUs (AMD EPYC)"}, {"method": "PBEsol", "program": "our DFT code", "values": {"formation energy": -0.302}, "volume_above_measured_percent": -2.3, "vCPU_hours": 0.11, "longest_run": "Our DFT code, PBEsol relaxation (4 atoms, 1,200 k-points, 8 steps): 21 s on 4 vCPUs (AMD EPYC)"}, {"method": "PBEsol", "program": "VASP 6.6.1", "values": {"formation energy": -0.298}, "volume_above_measured_percent": -2.1}, {"method": "revPBE", "program": "our DFT code", "values": {"formation energy": -0.231}, "volume_above_measured_percent": 2.5, "vCPU_hours": 0.13, "longest_run": "Our DFT code, revPBE relaxation (4 atoms, 1,200 k-points, 7 steps): 20 s on 4 vCPUs (AMD EPYC)"}, {"method": "RPBE", "program": "our DFT code", "values": {"formation energy": -0.226}, "volume_above_measured_percent": 3.0, "vCPU_hours": 0.13, "longest_run": "Our DFT code, RPBE relaxation (4 atoms, 1,200 k-points, 7 steps): 19 s on 4 vCPUs (AMD EPYC)"}], "GGAs with dispersion forces": [{"method": "BEEF-vdW", "program": "VASP 6.6.1", "values": {"formation energy": -0.21}, "volume_above_measured_percent": 2.0}, {"method": "optB86b-vdW", "program": "VASP 6.6.1", "values": {"formation energy": -0.244}, "volume_above_measured_percent": 0.0}, {"method": "optB88-vdW", "program": "VASP 6.6.1", "values": {"formation energy": -0.192}, "volume_above_measured_percent": 1.5}, {"method": "PBE+D3", "program": "our DFT code", "values": {"formation energy": -0.28}, "volume_above_measured_percent": -2.0, "vCPU_hours": 0.13, "longest_run": "Our DFT code, PBE+D3 relaxation (4 atoms, 1,200 k-points, 11 steps): 25 s on 4 vCPUs (AMD EPYC)"}, {"method": "rev-vdW-DF2", "program": "VASP 6.6.1", "values": {"formation energy": -0.237}, "volume_above_measured_percent": 0.0}, {"method": "revPBE+D3", "program": "our DFT code", "values": {"formation energy": -0.308}, "volume_above_measured_percent": -3.4, "vCPU_hours": 0.14, "longest_run": "Our DFT code, revPBE+D3 relaxation (4 atoms, 1,200 k-points, 8 steps): 19 s on 4 vCPUs (AMD EPYC)"}, {"method": "rVV10", "program": "VASP 6.6.1", "values": {"formation energy": -0.17}, "volume_above_measured_percent": 2.1}, {"method": "vdW-DF-cx", "program": "VASP 6.6.1", "values": {"formation energy": -0.274}, "volume_above_measured_percent": -0.9}, {"method": "vdW-DF2", "program": "VASP 6.6.1", "values": {"formation energy": -0.044}, "volume_above_measured_percent": 7.3}, {"method": "vdW-DF3-opt2", "program": "VASP 6.6.1", "values": {"formation energy": -0.24}, "volume_above_measured_percent": -0.3}, {"method": "BEEF-vdW, with its ensemble's spread", "program": "VASP 6.6.1", "relaxed_again_from": "r²SCAN", "uncertainty_of_the_calculation": {"formation energy": 0.1}, "values": {"formation energy": -0.21}}], "meta-GGAs": [{"method": "LAK", "program": "VASP 6.6.1", "values": {"formation energy": -0.179}, "volume_above_measured_percent": 2.0}, {"method": "MS2", "program": "VASP 6.6.1", "values": {"formation energy": -0.17}, "volume_above_measured_percent": -1.8}, {"method": "revTPSS", "program": "VASP 6.6.1", "notes": ["In our tests this functional took one or more elements, which it isn't run on, to energies that seem too low by over 0.1 eV per atom. A compound could do the same."], "values": {"formation energy": -0.304}, "volume_above_measured_percent": -2.5}, {"method": "r²SCAN", "program": "our DFT code", "values": {"formation energy": -0.245, "cohesive energy": 5.67}, "volume_above_measured_percent": -1.5, "vCPU_hours": 0.15, "longest_run": "Our DFT code, r²SCAN relaxation (4 atoms, 6,600 k-points, 9 steps): 82 s on 4 vCPUs (AMD EPYC 7R32)"}, {"method": "r²SCAN", "program": "VASP 6.6.1", "values": {"formation energy": -0.245, "cohesive energy": 5.64}, "volume_above_measured_percent": -1.5}, {"method": "r²SCAN", "program": "ABINIT 10.8.3", "values": {"formation energy": -0.243}, "volume_above_measured_percent": -1.3}, {"method": "r²SCAN+D3", "program": "our DFT code", "values": {"formation energy": -0.263}, "volume_above_measured_percent": -2.8, "vCPU_hours": 0.23, "longest_run": "Our DFT code, r²SCAN+D3 relaxation (4 atoms, 6,600 k-points, 11 steps): 30 s on 16 vCPUs (Intel Xeon)"}, {"method": "r²SCAN+D4", "program": "our DFT code", "values": {"formation energy": -0.273}, "volume_above_measured_percent": -2.5, "vCPU_hours": 0.14, "longest_run": "Our DFT code, r²SCAN+D4 relaxation (4 atoms, 1,200 k-points, 7 steps): 26 s on 4 vCPUs (AMD EPYC)"}, {"method": "r²SCAN+rVV10", "program": "our DFT code", "values": {"formation energy": -0.255, "cohesive energy": 5.86}, "volume_above_measured_percent": -2.1, "vCPU_hours": 0.15, "longest_run": "Our DFT code, r²SCAN+rVV10 relaxation (4 atoms, 1,200 k-points, 6 steps): 23 s on 4 vCPUs (AMD EPYC)"}, {"method": "r²SCAN-L", "program": "VASP 6.6.1", "notes": ["In our tests this functional took one or more elements, which it isn't run on, to energies that seem too low by over 0.1 eV per atom. A compound could do the same."], "values": {"formation energy": -0.203}, "volume_above_measured_percent": 0.3}], "hybrid functionals": [{"method": "B3LYP", "program": "our DFT code", "values": {"formation energy": -0.132}, "volume_above_measured_percent": 1.5, "vCPU_hours": 3.5, "longest_run": "Our DFT code, B3LYP relaxation (4 atoms, 972 k-points, 9 steps): 8.0 min on 16 vCPUs (Intel Xeon)"}, {"method": "HSE06", "program": "our DFT code", "values": {"formation energy": -0.232}, "volume_above_measured_percent": -2.4, "vCPU_hours": 2.3, "longest_run": "Our DFT code, HSE06 relaxation (4 atoms, 972 k-points, 7 steps): 4.9 min on 16 vCPUs (Intel Xeon)", "notes_on_the_results": {"notes": ["Its formation energy is from fcc Ni (space group Fm-3m, antiferromagnetic in the lowest state that our search found in HSE06, unlike the real metal) and α-rhombohedral B (space group R-3m)."]}}, {"method": "HSE06+D3", "program": "our DFT code", "values": {"formation energy": -0.288}, "volume_above_measured_percent": -5.5, "vCPU_hours": 15, "longest_run": "Our DFT code, HSE06+D3 relaxation (4 atoms, 972 k-points, 7 steps): 52 min on 16 vCPUs (AMD EPYC)"}, {"method": "HSEsol", "program": "our DFT code", "values": {"formation energy": -0.292}, "volume_above_measured_percent": -4.5, "vCPU_hours": 3.3, "longest_run": "Our DFT code, HSEsol relaxation (4 atoms, 972 k-points, 8 steps): 7.1 min on 16 vCPUs (AMD EPYC)"}, {"method": "PBE0", "program": "our DFT code", "values": {"formation energy": -0.233}, "volume_above_measured_percent": -2.4, "vCPU_hours": 2.8, "longest_run": "Our DFT code, PBE0 relaxation (4 atoms, 972 k-points, 6 steps): 5.5 min on 16 vCPUs (Intel Xeon)", "notes_on_the_results": {"notes": ["Its formation energy is from fcc Ni (space group Fm-3m, antiferromagnetic in the lowest state that our search found in PBE0, unlike the real metal) and α-rhombohedral B (space group R-3m)."]}}, {"method": "r²SCAN0", "program": "our DFT code", "values": {"formation energy": -0.161}, "volume_above_measured_percent": -3.9, "vCPU_hours": 3.2, "longest_run": "Our DFT code, r²SCAN0 relaxation (4 atoms, 972 k-points, 7 steps): 6.5 min on 16 vCPUs (Intel Xeon)", "notes_on_the_results": {"notes": ["Its formation energy is from fcc Ni (space group Fm-3m, antiferromagnetic in the lowest state that our search found in r²SCAN0, unlike the real metal) and α-rhombohedral B (space group R-3m)."]}}, {"method": "r²SCANh", "program": "our DFT code", "values": {"formation energy": -0.249}, "volume_above_measured_percent": -2.6, "vCPU_hours": 1.7, "longest_run": "Our DFT code, r²SCANh relaxation (4 atoms, 972 k-points, 5 steps): 2.2 min on 16 vCPUs (AMD EPYC)"}], "the RPA": [{"method": "RPA", "program": "VASP 6.6.1", "structure_from": "r²SCAN", "uncertainty_of_the_calculation": {"formation energy": 0.04, "cohesive energy": 0.31}, "notes": ["The RPA's orbitals, r²SCAN's and not PBEsol's, were chosen here partly because they matched measured energies and volumes slightly better, in tests that may have included this crystal."], "values": {"formation energy": -0.16, "cohesive energy": 5.08}}]}, "without_a_value": [{"methods": ["PBE+U in our DFT code"], "why": "Our set-up doesn't run it: PBE+U's Hubbard U and elements' energies were fitted to oxides, and don't hold in an alloy."}, {"methods": ["SCAN in VASP"], "why": "Our set-up doesn't run it."}, {"methods": ["OFR2 in VASP"], "why": "Our set-up doesn't run it."}, {"methods": ["AFQMC on cohesion, on r²SCAN in our DFT code"], "why": "Our set-up doesn't run it: This set-up of AFQMC has no energy for a free atom of Ni."}, {"methods": ["diffusion Monte Carlo on cohesion, on r²SCAN in our DFT code"], "why": "Our set-up doesn't run it: As it's set up here, diffusion Monte Carlo takes only an insulator without moments, and this crystal isn't one."}]}